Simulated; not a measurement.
{"formula": "Ba2YCr3O7", "space_group": "Pmmm", "property": "band gap and magnetic moments under pressure", "method": {"name": "r²SCAN+U (U = 1 eV on Cr), from cells of slightly less and more volume with the shape and atoms relaxed, at 0 K", "program": "dft", "known_error": "In our tests of r²SCAN on nine mostly stiff crystals without moments, the gap's dE/d ln V was on average 1.0 eV from the measured one and its dE/dP 7 meV per GPa, though a soft crystal's error per GPa can be many times that, and those tests say nothing of a magnet's slopes."}, "notes": ["The remaining notes are on the crystal's structure and ground state.", "In our tests on oxides, the gap in r²SCAN with a U missed measured ones by 0.5 eV on average, and was about as often too wide as too narrow.", "r²SCAN+U can choose the wrong magnetic order, or give one to a crystal that really has none."], "caution": "Some of these results are doubtful; see the notes after them.", "values": {"gap_slope_with_pressure_meV_per_GPa": null, "gap_slope_with_log_volume_eV": null, "least_direct_gap_slope_with_log_volume_eV": null, "log_moment_slope_with_log_volume": 0.26, "hydrostatic_bulk_modulus_GPa": 139}, "structure": {"cell": {"a": 3.884, "b": 3.96, "c": 11.391}, "sites": [["Ba", "2q", 0, 0, 0.3191], ["Y", "1a", 0, 0, 0], ["Cr", "1h", 0.5, 0.5, 0.5], ["Cr", "2t", 0.5, 0.5, 0.1471], ["O", "1d", 0.5, 0, 0.5], ["O", "2r", 0, 0.5, 0.1246], ["O", "2s", 0.5, 0, 0.125], ["O", "2t", 0.5, 0.5, 0.3233]], "relaxed_in": "r²SCAN+U (U = 1 eV on Cr)", "starting_structure": "a calculated one from the Materials Project"}, "ground_state": {"method": "r²SCAN+U", "program": "dft", "energy_above_hull_meV_per_atom": 54, "band_gap_eV": 1.08, "magnetic_order": "antiferromagnetic"}, "notes_on_the_results": {"notes": ["With 2% less and more volume (steps of 0.02 in ln V), and the shape and atoms relaxed, in the same magnetic order, the pressure changes by +2.91 and −2.67 GPa, which is a bulk modulus of 139 GPa. Each 1% of volume changes a by 0.29%, b by 0.26% and c by 0.45%.", "The r²SCAN+U gap changes by −24 meV when squeezed and by +12 meV when stretched. Those make no single slope. The squeezed side alone gives a dE/d ln V of 1.18 eV and the stretched side 0.62, and neither counts as a result.", "The least direct gap changes by −9 meV when squeezed and by −24 meV when stretched. Those make no single slope. The squeezed side alone gives a dE/d ln V of 0.45 eV and the stretched side −1.18, and neither counts as a result.", "The integral of the spin density's size, which is 0.81 μB per atom, changes by −0.53% when squeezed and by +0.52% when stretched, so d ln m/d ln V is 0.26.", "The remaining notes are on the crystal's structure and ground state.", "The lowest calculated mixture of competing phases rests on the fitted energy of Cr, with which that metal's compounds are usually off by 0.1 eV for each of its atoms, and seldom by over 0.3. Alloys and other metal-rich compounds of Cr are left out in r²SCAN+U, and one of them might lower the mixture."]}, "run_times": {"this_property": ["r²SCAN+U relaxation in a fixed cell, 6 runs (26 atoms, 144 k-points, spin-polarised): from 33 s (2 steps) to 58 s (5 steps) on 16 vCPUs (AMD EPYC), summing to 4.6 min.", "r²SCAN+U single point with band energies, 3 runs (26 atoms, 144 k-points, bands at 49 k-points, spin-polarised): 36 to 38 s each on 16 vCPUs (AMD EPYC), summing to 1.9 min.", "Together these used 1.7 vCPU-hours."]}}